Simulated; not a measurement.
{"material": "La(111) on LaScO₃(100) (orthorhombic perovskite structure)", "family": "metal films on oxides and halides", "design": {"metal": "La(111)", "substrate": "LaScO3(100)"}, "interface": "La(111) on LaScO₃(100) (orthorhombic perovskite structure)", "metal_structure": "fcc", "model": "A clean film on a clean face, at 0 K. It is strained to a common cell with at least six of its atoms to a layer, and never to a smaller one or a multiple of that, even where the two lattices match, so it usually meets the face at many different sites. The work of adhesion is the work to part them, or twice the metal's surface energy if that is less. The contact angle follows from it by the Young–Dupré equation.", "method": "r²SCAN+rVV10 with PAW at 450 eV, in the DFT code. The learned potential PET-MAD searched for the face's reconstruction and the film's placing, and DFT relaxed the lowest that it found, with the ceramic's lower half held and the film's outer layers rigid. There is no dipole correction. Each material's crystal and surface energy, and an insulator's band edges, were calculated once beforehand, and aren't among this design's timed runs.", "check_against_measurements": {"summary": "The work of adhesion was compared with published wetting, mostly read at second hand (Harding 1970, Ogino 1973, Li 1992, Gladkikh 2015, and others). Nearly all is of liquid drops, whose works were divided by 0.78, the median ratio of the liquids' measured tensions to the calculated surface energies. On 46 pairs, changes were 0.73 J/m² off, against 0.84 for predicting none, but changes of substrate alone were no better than predicting none, and Fe, Co and Ni on silica came out about 1 J/m² too low. So the least change is supported only for a change of metal. A single contact angle, fitted to all pairs, does better, at 0.60. Pairs that reacted in the laboratory were left out, though some are allowed here, such as Ti on MgO. The angle was not scored, and the height and the barrier are unchecked. Three pairs that were found later, on Y₂O₃ and BaTiO₃, were missed by 0.4 to 0.6 J/m², and leave those figures nearly as they are. Only 16 of the listed crystals were compared, so the rest are unchecked, as are films of Sb, Bi and compounds.", "properties": {"work of adhesion": {"bar": "missed, with an error in a change of 0.73 J/m² where at most 0.45 was allowed, and 73% of signs right where 80% were needed", "least_change_taken_as_resolved": "0.8 J/m²"}}, "failed": {"a work of adhesion's change between two substrates": "an error in a change of 0.68 J/m², against a bar of 0.45 and 0.60 for predicting no change"}}, "known_limit": "The work to part is the strained film's, while the metal's surface energy is the unstrained one. The contact angle, the cap on the work of adhesion and any interface energy therefore mix the two, and may be biased where the strain changes the film's area by over 5%, as it does in this cell. The size of that bias wasn't calculated.", "caution": "Some of these results are doubtful; see the notes after them.", "work_of_adhesion_J_per_m2": 1.5, "work_to_part_J_per_m2": 1.5, "work_to_part_before_sides_relax_J_per_m2": 2.39, "work_to_part_by_PET_MAD_J_per_m2": 1.41, "given_back_as_sides_relax_J_per_m2": {"film": 0.24, "ceramic": 0.65}, "contact_angle_degrees": 41, "metal_surface_energy_J_per_m2": 0.85, "ceramic_surface_energy_mean_of_both_faces_J_per_m2": 1.45, "first_layer_above_highest_ceramic_atom_angstrom": 1.72, "first_layer_to_nearest_ceramic_atom": {"La–O": {"least_angstrom": 2.28, "mean_angstrom": 2.63, "film_atoms": 11, "film_atoms_near_the_least": 8, "near_means_within_angstrom": 0.35}, "La–La": {"least_angstrom": 3.65, "mean_angstrom": 3.78, "film_atoms": 11, "film_atoms_near_the_least": 11, "near_means_within_angstrom": 0.35}, "La–Sc": {"least_angstrom": 3.24, "mean_angstrom": 3.76, "film_atoms": 11, "film_atoms_near_the_least": 4, "near_means_within_angstrom": 0.35}}, "in_the_top_angstrom_of_a_cell_of_the_bare_face": "4 O, 1 La and 2 Sc", "area_angstrom2": 137.2, "film_principal_strains": [0.0556, -0.0029], "angle_as_laid_between_film_shortest_in_plane_bond_and_face_shortest_repeat_degrees": 22.2, "k_mesh": [3, 2, 1], "electron_barrier_with_HSE06_edges_eV": 1.38, "ceramic_HSE06_gap_on_its_mesh_eV": 5.86, "barrier_range_over_the_middle_atoms_eV": 0.33, "barrier_definition": "The bulk's HSE06 conduction edge, lined up on the electrostatic potential at the slab's middle atoms, less the slab's r²SCAN+rVV10 Fermi level. The range is the span of those atoms' line-ups. That span is between single sites of a thin, relaxed slab, and isn't the mean's error. In 173 test designs the innermost atoms alone moved the mean by at most about 0.25 eV.", "bulk_HSE06_and_r2SCAN_edges_seconds_on_16_CPUs": 309, "crystals": ["LaScO₃ is indexed in Pnma, with a = 5.776 Å, b = 8.071 Å, c = 5.665 Å, as DFT relaxed it. It started from the Crystallography Open Database's entry 1532823, which PET-MAD relaxed first."], "structure_relaxed_by_PET_MAD": {"cell_angstrom": [[-8.071, 5.665, 0.0], [-8.071, -11.329, 0.0], [0.0, 0.0, 32.466]], "elements": ["O", "O", "O", "O", "O", "O", "La", "La", "La", "O", "O", "O", "Sc", "Sc", "Sc", "Sc", "Sc", "Sc", "O", "O", "O", "La", "La", "La", "O", "O", "O", "O", "O", "O", "O", "O", "O", "O", "O", "O", "La", "La", "La", "O", "O", "O", "Sc", "Sc", "Sc", "Sc", "Sc", "Sc", "O", "O", "O", "La", "La", "La", "O", "O", "O", "O", "O", "O", "O", "O", "O", "O", "O", "O", "La", "La", "La", "O", "O", "O", "Sc", "Sc", "Sc", "Sc", "Sc", "Sc", "O", "O", "O", "La", "La", "La", "O", "O", "O", "O", "O", "O", "O", "O", "O", "O", "O", "O", "La", "La", "La", "O", "O", "O", "Sc", "Sc", "Sc", "Sc", "Sc", "Sc", "O", "O", "O", "La", "La", "La", "O", "O", "O", "O", "O", "O", "La", "La", "La", "La", "La", "La", "La", "La", "La", "La", "La", "La", "La", "La", "La", "La", "La", "La", "La", "La", "La", "La", "La", "La", "La", "La", "La", "La", "La", "La", "La", "La", "La", "La", "La", "La", "La", "La", "La", "La", "La", "La", "La", "La"], "positions_angstrom": [[-12.227, -4.773, 5.501], [-4.155, 0.891, 5.501], [-4.155, -4.773, 5.501], [-7.952, -10.438, 5.5], [-7.952, 0.891, 5.5], [-7.952, -4.773, 5.5], [-10.09, 0.109, 6.211], [-10.09, -5.555, 6.211], [-2.018, 0.109, 6.211], [-6.054, -7.992, 6.114], [-6.054, 3.338, 6.114], [-6.054, -2.327, 6.114], [-7.97, -2.997, 6.434], [-7.97, -8.661, 6.434], [-7.97, 2.668, 6.434], [-12.209, -2.997, 6.433], [-4.138, 2.668, 6.433], [-4.138, -2.997, 6.433], [-10.09, -3.208, 6.499], [-10.09, -8.872, 6.499], [-10.09, 2.457, 6.499], [-14.126, -5.694, 6.536], [-6.055, -0.03, 6.536], [-6.055, -5.694, 6.536], [-11.725, -1.199, 7.526], [-11.725, -6.863, 7.526], [-3.653, -1.199, 7.526], [-8.454, -1.199, 7.526], [-8.454, -6.863, 7.526], [-8.454, 4.466, 7.526], [-12.518, -3.946, 8.154], [-4.447, 1.719, 8.154], [-4.447, -3.946, 8.154], [-7.659, -9.612, 8.153], [-7.659, 1.718, 8.153], [-7.659, -3.947, 8.153], [-10.09, -2.731, 8.971], [-10.09, -8.396, 8.971], [-2.019, -2.731, 8.971], [-6.054, -6.23, 9.076], [-14.125, -6.23, 9.076], [-6.054, -0.566, 9.076], [-8.049, -5.694, 9.234], [-8.049, 5.636, 9.234], [-8.049, -0.029, 9.234], [-12.13, -5.694, 9.233], [-4.059, -0.029, 9.233], [-4.059, -5.694, 9.233], [-10.09, -5.135, 9.326], [-2.018, 0.529, 9.326], [-10.09, 0.529, 9.326], [-14.125, -2.891, 9.602], [-6.054, 2.774, 9.602], [-6.054, -2.891, 9.602], [-11.69, -1.675, 10.446], [-11.69, -7.339, 10.446], [-3.618, -1.675, 10.446], [-8.489, -1.675, 10.446], [-8.489, -7.339, 10.446], [-8.489, 3.99, 10.446], [-12.516, -4.538, 11.03], [-4.417, 1.154, 11.007], [-4.436, -4.522, 11.0], [-7.667, -10.193, 11.032], [-7.692, 1.144, 11.021], [-7.669, -4.529, 11.012], [-10.082, -0.052, 11.818], [-10.091, -5.739, 11.833], [-2.006, -0.038, 11.829], [-6.043, -7.971, 12.112], [-6.06, 3.366, 12.1], [-6.056, -2.329, 12.134], [-8.124, -2.84, 12.151], [-8.091, -8.497, 12.15], [-8.105, 2.848, 12.158], [-12.066, -2.853, 12.152], [-4.015, 2.832, 12.17], [-3.988, -2.82, 12.133], [-10.095, -3.425, 12.392], [-10.084, -9.032, 12.387], [-10.084, 2.274, 12.361], [-14.152, -5.592, 12.448], [-6.034, 0.083, 12.365], [-6.048, -5.578, 12.379], [-11.642, -1.201, 13.404], [-11.668, -6.827, 13.377], [-3.58, -1.119, 13.326], [-8.548, -1.165, 13.358], [-8.466, -6.837, 13.385], [-8.474, 4.58, 13.347], [-12.459, -3.992, 13.922], [-4.427, 1.701, 13.918], [-4.366, -4.021, 13.844], [-7.726, -9.622, 13.952], [-7.748, 1.694, 13.929], [-7.723, -4.0, 13.875], [-10.107, -2.813, 14.862], [-10.039, -8.384, 14.776], [-10.097, 2.85, 14.796], [-6.016, -6.034, 14.961], [-14.12, -6.077, 15.032], [-6.067, -0.439, 14.739], [-8.074, -5.661, 15.045], [-8.188, 5.674, 15.128], [-8.085, -0.07, 15.024], [-12.046, -5.682, 15.055], [-3.997, -0.03, 15.051], [-12.034, -0.014, 15.014], [-10.055, -5.225, 15.264], [-2.077, 0.672, 15.372], [-10.064, 0.511, 15.383], [-6.043, -8.444, 15.115], [-6.108, 2.884, 15.149], [-6.031, -2.767, 15.0], [-11.905, -1.614, 16.383], [-11.784, -7.413, 16.327], [-3.884, -1.883, 15.975], [-8.368, -1.795, 16.133], [-8.151, -7.352, 16.363], [-8.359, 3.852, 16.037], [-10.205, 0.005, 17.802], [-14.033, -0.207, 17.782], [-15.98, -3.269, 18.349], [-8.645, 3.938, 18.314], [-16.044, 2.864, 18.219], [-18.056, -0.372, 17.736], [-19.564, -3.711, 17.967], [-12.264, 3.246, 18.182], [-12.062, -3.116, 18.366], [-21.656, -0.484, 17.926], [-14.511, 6.491, 18.593], [-9.194, 2.072, 20.961], [-12.72, 1.694, 20.901], [-14.22, -1.824, 21.279], [-15.642, -5.456, 21.28], [-14.859, 4.686, 21.194], [-16.414, 1.059, 20.872], [-18.049, -2.339, 20.945], [-11.314, 5.396, 20.858], [-18.565, 4.356, 20.76], [-20.105, 0.73, 21.137], [-21.749, -2.882, 20.838], [-9.366, 4.227, 23.946], [-13.035, 3.712, 23.946], [-14.503, 0.108, 23.946], [-15.97, -3.497, 23.946], [-15.236, 6.802, 23.946], [-16.704, 3.197, 23.946], [-18.172, -0.407, 23.946], [-19.639, -4.012, 23.946], [-18.905, 6.287, 23.946], [-20.373, 2.682, 23.946], [-21.84, -0.922, 23.946], [-12.791, 1.481, 26.966], [-16.46, 0.966, 26.966], [-17.927, -2.639, 26.966], [-11.323, 5.086, 26.966], [-18.661, 4.056, 26.966], [-20.128, 0.451, 26.966], [-21.596, -3.154, 26.966], [-14.992, 4.571, 26.966], [-14.258, -2.124, 26.966], [-23.797, -0.064, 26.966], [-17.193, 7.66, 26.966]]}, "structure_relaxed_by_DFT": {"cell_angstrom": [[-8.071, 5.665, 0.0], [-8.071, -11.329, 0.0], [0.0, 0.0, 32.466]], "elements": ["O", "O", "O", "O", "O", "O", "La", "La", "La", "O", "O", "O", "Sc", "Sc", "Sc", "Sc", "Sc", "Sc", "O", "O", "O", "La", "La", "La", "O", "O", "O", "O", "O", "O", "O", "O", "O", "O", "O", "O", "La", "La", "La", "O", "O", "O", "Sc", "Sc", "Sc", "Sc", "Sc", "Sc", "O", "O", "O", "La", "La", "La", "O", "O", "O", "O", "O", "O", "O", "O", "O", "O", "O", "O", "La", "La", "La", "O", "O", "O", "Sc", "Sc", "Sc", "Sc", "Sc", "Sc", "O", "O", "O", "La", "La", "La", "O", "O", "O", "O", "O", "O", "O", "O", "O", "O", "O", "O", "La", "La", "La", "O", "O", "O", "Sc", "Sc", "Sc", "Sc", "Sc", "Sc", "O", "O", "O", "La", "La", "La", "O", "O", "O", "O", "O", "O", "La", "La", "La", "La", "La", "La", "La", "La", "La", "La", "La", "La", "La", "La", "La", "La", "La", "La", "La", "La", "La", "La", "La", "La", "La", "La", "La", "La", "La", "La", "La", "La", "La", "La", "La", "La", "La", "La", "La", "La", "La", "La", "La", "La"], "positions_angstrom": [[-12.227, -4.773, 5.501], [-4.155, 0.891, 5.501], [-4.155, -4.773, 5.501], [-7.952, -10.438, 5.5], [-7.952, 0.891, 5.5], [-7.952, -4.773, 5.5], [-10.09, 0.109, 6.211], [-10.09, -5.555, 6.211], [-2.018, 0.109, 6.211], [-6.054, -7.992, 6.114], [-6.054, 3.338, 6.114], [-6.054, -2.327, 6.114], [-7.97, -2.997, 6.434], [-7.97, -8.661, 6.434], [-7.97, 2.668, 6.434], [-12.209, -2.997, 6.433], [-4.138, 2.668, 6.433], [-4.138, -2.997, 6.433], [-10.09, -3.208, 6.499], [-10.09, -8.872, 6.499], [-10.09, 2.457, 6.499], [-14.126, -5.694, 6.536], [-6.055, -0.03, 6.536], [-6.055, -5.694, 6.536], [-11.725, -1.199, 7.526], [-11.725, -6.863, 7.526], [-3.653, -1.199, 7.526], [-8.454, -1.199, 7.526], [-8.454, -6.863, 7.526], [-8.454, 4.466, 7.526], [-12.518, -3.946, 8.154], [-4.447, 1.719, 8.154], [-4.447, -3.946, 8.154], [-7.659, -9.612, 8.153], [-7.659, 1.718, 8.153], [-7.659, -3.947, 8.153], [-10.09, -2.731, 8.971], [-10.09, -8.396, 8.971], [-2.019, -2.731, 8.971], [-6.054, -6.23, 9.076], [-14.125, -6.23, 9.076], [-6.054, -0.566, 9.076], [-8.049, -5.694, 9.234], [-8.049, 5.636, 9.234], [-8.049, -0.029, 9.234], [-12.13, -5.694, 9.233], [-4.059, -0.029, 9.233], [-4.059, -5.694, 9.233], [-10.09, -5.135, 9.326], [-2.018, 0.529, 9.326], [-10.09, 0.529, 9.326], [-14.125, -2.891, 9.602], [-6.054, 2.774, 9.602], [-6.054, -2.891, 9.602], [-11.69, -1.675, 10.446], [-11.69, -7.339, 10.446], [-3.618, -1.675, 10.446], [-8.489, -1.675, 10.446], [-8.489, -7.339, 10.446], [-8.489, 3.99, 10.446], [-12.513, -4.538, 11.001], [-4.425, 1.146, 10.982], [-4.437, -4.53, 10.986], [-7.654, -10.185, 10.992], [-7.672, 1.141, 10.987], [-7.667, -4.538, 10.993], [-10.075, -0.057, 11.849], [-10.087, -5.742, 11.846], [-2.015, -0.05, 11.893], [-6.038, -7.956, 12.029], [-6.048, 3.374, 12.022], [-6.057, -2.318, 12.017], [-8.104, -2.85, 12.176], [-8.076, -8.508, 12.163], [-8.086, 2.827, 12.164], [-12.064, -2.859, 12.163], [-4.019, 2.808, 12.172], [-4.01, -2.826, 12.16], [-10.084, -3.419, 12.342], [-10.08, -9.025, 12.346], [-10.082, 2.281, 12.324], [-14.152, -5.607, 12.448], [-6.024, 0.054, 12.416], [-6.038, -5.589, 12.406], [-11.703, -1.16, 13.322], [-11.703, -6.829, 13.333], [-3.631, -1.126, 13.296], [-8.508, -1.16, 13.324], [-8.437, -6.811, 13.309], [-8.396, 4.577, 13.28], [-12.444, -3.975, 13.899], [-4.444, 1.687, 13.883], [-4.416, -3.998, 13.855], [-7.684, -9.615, 13.901], [-7.69, 1.678, 13.883], [-7.681, -3.989, 13.881], [-10.084, -2.847, 14.932], [-10.073, -8.461, 14.824], [-10.098, 2.852, 14.812], [-6.02, -6.048, 15.022], [-14.095, -6.017, 15.015], [-6.061, -0.506, 14.789], [-8.085, -5.706, 14.978], [-8.166, 5.668, 15.065], [-8.076, -0.067, 15.0], [-12.024, -5.697, 14.993], [-4.011, -0.034, 15.096], [-12.023, -0.033, 14.966], [-10.048, -5.225, 15.169], [-2.042, 0.589, 15.08], [-10.066, 0.508, 15.192], [-6.017, -8.513, 15.187], [-6.094, 2.866, 15.178], [-6.028, -2.839, 15.199], [-11.808, -1.559, 16.356], [-11.806, -7.285, 16.367], [-3.811, -1.819, 16.061], [-8.432, -1.658, 16.262], [-8.258, -7.326, 16.309], [-8.303, 3.884, 16.005], [-10.139, 0.087, 17.671], [-14.093, -0.171, 17.701], [-16.008, -3.333, 18.255], [-8.505, 3.657, 18.262], [-16.058, 2.879, 18.357], [-18.036, -0.23, 17.68], [-19.704, -3.51, 18.128], [-12.127, 3.185, 18.251], [-12.016, -2.965, 18.387], [-21.757, -0.231, 17.77], [-14.464, 6.284, 18.474], [-9.231, 2.134, 21.183], [-12.884, 1.44, 21.185], [-14.502, -1.772, 21.087], [-15.802, -5.298, 21.29], [-14.961, 4.676, 21.202], [-16.544, 1.214, 21.146], [-18.086, -2.307, 20.892], [-11.397, 5.515, 20.921], [-18.689, 4.45, 20.976], [-20.21, 0.53, 21.128], [-21.847, -2.7, 21.082], [-9.5, 4.226, 24.147], [-13.169, 3.711, 24.147], [-14.636, 0.106, 24.147], [-16.104, -3.498, 24.147], [-15.37, 6.801, 24.147], [-16.838, 3.196, 24.147], [-18.305, -0.408, 24.147], [-19.773, -4.013, 24.147], [-19.039, 6.286, 24.147], [-20.507, 2.681, 24.147], [-21.974, -0.923, 24.147], [-12.924, 1.48, 27.166], [-16.593, 0.965, 27.166], [-18.061, -2.64, 27.166], [-11.457, 5.084, 27.166], [-18.794, 4.054, 27.166], [-20.262, 0.45, 27.166], [-21.73, -3.155, 27.166], [-15.126, 4.57, 27.166], [-14.392, -2.125, 27.166], [-23.931, -0.065, 27.166], [-17.327, 7.659, 27.166]]}, "notes_on_the_results": {"warnings": ["The first layer's atoms have moved sideways against one another by 0.6 Å in rms, so that layer has turned or rearranged under the rest of the film, and the results are for that structure. In PET-MAD this placing takes 1.41 J/m² to part, against a median of 1.38 for all 16.", "The ceramic's top, from which the height is taken, is at its highest O, and 0.44 Å above the bare face's. Of the atoms in its outer 1 Å, 6 of 11 O have risen by 0.10 to 0.45 Å, 1 of 6 Sc has risen by 0.11 Å and 3 of 11 O have sunk by 0.11 to 0.23 Å. The rest have kept their heights within 0.1 Å."]}, "run_times": ["search of a film's placings with PET-MAD (164 atoms): 164 s on 16 vCPUs (AMD EPYC).", "r²SCAN+rVV10 relaxation of a slab, 6 runs (44 to 164 atoms): 56 to 1,905 s each on 16 vCPUs (AMD EPYC, Intel Xeon).", "r²SCAN+rVV10 levels of a slab (164 atoms): 210 s on 16 vCPUs (AMD EPYC)."]}